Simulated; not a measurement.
{"formula": "Pu2NSCl2", "space_group": "Pmc2_1", "property": "magnetic ground state among collinear orders", "method": {"name": "r²SCAN+rVV10", "program": "dft", "known_error": "On compounds of Ce, Yb and the actinides in our tests, it told rightly whether a magnet has a net moment or is an antiferromagnet in 29 of 41, and gave moments to 30 of 43 that have no magnetic order."}, "notes": ["The moments are spins alone, and a site's is that within a sphere whose radius is about 0.4 of its atom's shortest bond.", "A label such as Pu1 counts that element's sites, in the structure's order.", "The values with spin–orbit coupling rest on a further run, with no atom moved and the spins started along c. All the others leave it out. A small change in an actinide's spin doesn't show that the coupling matters little.", "A partly filled 5f shell has several states in r²SCAN, and a calculation can end in one that is up to 0.1 eV per atom above the lowest, with another gap and another ranking of the magnetic orders.", "The moments on plutonium are the spins alone, without the orbital moment, which opposes the spin and is usually as large or larger. The real moments on plutonium, and their order, may be quite different, or they may vanish. With five 5f electrons plutonium's real moment is about 1 μB at most, and with six it is zero, so a larger spin here doesn't mean a larger real moment.", "r²SCAN puts the filled 5f levels of plutonium too high and the empty ones too low, so the real gap may be much wider than r²SCAN's, as it was by 1.5 to 2 eV in our tests of three dioxides."], "caution": "Some of these results are doubtful; see the notes after them.", "values": {"magnetic_order": "ferromagnetic", "kind_of_order_is_decided_in_this_method": false, "net_moment_μB_per_formula_unit": 9.0, "magnetisation_T": 0.77, "site_moments_μB": {"Pu1": 4.21, "Pu2": 3.93, "N": -0.28, "S": -0.11, "Cl1": -0.03}, "with_spin_orbit": {"sizes_of_spin_moments_μB": {"Pu": {"from": 3.71, "to": 4.03}, "N": 0.25}, "net_spin_moment_μB_per_formula_unit": 8.68}, "without_it_on_the_same_k_points": {"sizes_of_spin_moments_μB": {"Pu": {"from": 3.93, "to": 4.21}, "N": 0.28}, "net_spin_moment_μB_per_formula_unit": 9.0}}, "structure": {"cell": {"a": 3.86, "b": 9.962, "c": 7.045}, "sites": [["Pu", "2a", 0, 0.0708, 0], ["Pu", "2b", 0.5, 0.2429, 0.4047], ["N", "2a", 0, 0.1343, 0.3386], ["S", "2b", 0.5, 0.0721, 0.6999], ["Cl", "2a", 0, 0.4039, 0.5693], ["Cl", "2b", 0.5, 0.2939, 0.0286]], "relaxed_in": "r²SCAN+rVV10", "starting_structure": "a calculated one from the Alexandria database"}, "ground_state": {"method": "r²SCAN+rVV10", "program": "dft", "energy_above_hull_meV_per_atom": 95}, "notes_on_the_results": {"notes": ["By their coarse meshes of k-points, the list's energies can be several meV off.", "The crystal's relaxation moved far from the starting structure.", "The magnetic order is undecided, since the lowest states are too close to rank with confidence. One of them has opposed spins and no net moment, and the values are for another. The pairs that S bridges at over 140° are Pu–S–Pu at 5.41 Å (147°).", "This is the lowest state found from 24 collinear starts. The list's distances and energies, per Pu, are from rougher runs with fewer k-points, on the structure relaxed from parallel spins. With the full k-points, and relaxed only where that promised a gain, the best other state lies 0.2 meV per Pu higher. The list leaves out further states, from +75 up."]}}